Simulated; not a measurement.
{"formula": "PbTm2Se4", "space_group": "Pnma", "property": "effective masses", "method": {"name": "r²SCAN+rVV10 without spin–orbit coupling or phonons, as the bare bands' conductivity masses, averaged over each edge's carriers at 300 K", "program": "Our DFT code and BoltzTraP2 26.3.1", "known_error": "Without spin–orbit coupling, masses in compounds of Tl, Pb, Bi, Po or At can be far off, and in our tests on two lead chalcogenides were about four times the measured ones or more."}, "notes": ["A carrier's mass is the harmonic mean over directions.", "The distance to the next band is the least at one k-point, among the states within 0.1 eV of the edge.", "Spin–orbit coupling on its heavy atoms can change the masses markedly.", "Real 4f levels, which are left out, can lie within the gap, and then take the place of a band edge.", "Coordinates of k are in the reciprocal axes of the conventional cell.", "The remaining notes are on the crystal's structure and ground state.", "Tm is calculated as trivalent, with its 4f electrons held in the core, so their moment and levels are left out. Its PAW file is pslibrary's, regenerated with an added f projector that was set by agreement with VASP.", "Tm's empty 4f level may really lie below the conduction band, and narrow the gap.", "The gap in r²SCAN+rVV10 is usually too narrow, unless a real 4f level lies inside it.", "With spin–orbit coupling a gap in r²SCAN+rVV10 is usually too narrow, so it needn't be nearer the real one than the gap without.", "The ground state's values with spin–orbit coupling are our DFT code's without it, plus the changes that VASP finds in r²SCAN, since our DFT code can't add it with our PAW files that hold 4f electrons in the core."], "caution": "The crystal's structure or ground state is in some doubt; see the notes after the results.", "values": {"electron_mass_mₑ": 1.4, "electron_masses_by_direction_mₑ": {"along b": 1.1, "along c": 1.6, "along a": 1.8}, "electron_density_of_states_mass_mₑ": 4.2, "effective_density_of_conduction_states_at_300_K_per_cm3": 2.1e+20, "conduction_bottom_at": "near k = (0, 0.4, 0.47)", "distance_to_the_next_conduction_band_eV": 0.0, "hole_mass_mₑ": 1.0, "hole_masses_by_direction_mₑ": {"along c": 0.63, "along a": 1.1, "along b": 2.1}, "hole_density_of_states_mass_mₑ": 1.3, "effective_density_of_valence_states_at_300_K_per_cm3": 3.8e+19, "valence_top_at": "Γ", "distance_to_the_next_valence_band_eV": 0.06}, "structure": {"cell": {"a": 12.407, "b": 4.048, "c": 14.78}, "sites": [["Pb", "4c", 0.2228, 0.25, 0.1686], ["Tm", "4c", 0.0578, 0.25, 0.3917], ["Tm", "4c", 0.0829, 0.25, 0.9021], ["Se", "4c", 0.0921, 0.25, 0.5769], ["Se", "4c", 0.2943, 0.25, 0.832], ["Se", "4c", 0.3715, 0.25, 0.5288], ["Se", "4c", 0.4798, 0.25, 0.2865]], "relaxed_in": "r²SCAN+rVV10", "starting_structure": "a calculated one from the Materials Project"}, "ground_state": {"method": "r²SCAN+rVV10", "program": "our DFT code", "energy_above_hull_meV_per_atom": 7, "magnetic_order_without_4f_moments": "none"}, "notes_on_the_results": {"notes": ["The remaining notes are on the crystal's structure and ground state.", "Learned potentials relaxed some other structures of this formula and put them higher, and DFT didn't calculate them, so one may still be lower.", "The ground state's band edges weren't searched for again with spin–orbit coupling, so its gap with that may be too wide."]}, "run_times": {"this_property": ["Our DFT code, r²SCAN+rVV10 single point with band energies, 6 runs (28 atoms, 12 k-points): from 21 s (bands at 24 k-points) to 2.5 min (bands at 320 k-points) on 16 vCPUs (AMD EPYC), summing to 9.9 min.", "Our DFT code, r²SCAN+rVV10 single point with band energies (28 atoms, 12 k-points, bands at 2 k-points): 26 s on 4 vCPUs (AMD EPYC).", "BoltzTraP2, band interpolation and Boltzmann transport (28 atoms, 14 bands, 631 irreducible k-points): 10 s on 4 vCPUs (AMD EPYC).", "Together these used 2.7 vCPU-hours."]}}